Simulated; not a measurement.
{"formula": "CaNi2Cu", "space_group": "R-3m", "property": "plasma frequency and Fermi velocity", "method": {"name": "r²SCAN", "program": "The DFT code and BoltzTraP2 26.3.1", "known_error": "In our tests on 28 metals, its plasma frequencies missed the measured ones by 13% in the median and were mostly too high, most of all in the magnets Fe and FeSn, at 1.7 and 2.6 times the measured."}, "notes": ["BoltzTraP2 interpolated the bands from 826 irreducible k-points. The sums over the Fermi surface are at 300 K, without spin–orbit coupling. The plasma frequency is Drude's, unscreened. All electrons are taken to have one mean free path λ, which isn't calculated. Correlations that make electrons heavier are left out."], "structure": {"cell": {"a": 4.991, "c": 24.261}, "sites": [["Ca", "3a", 0, 0, 0], ["Ca", "6c", 0, 0, 0.1391], ["Ni", "18h", 0.1667, 0.8333, 0.2518], ["Cu", "3b", 0, 0, 0.5], ["Cu", "6c", 0, 0, 0.3329]], "relaxed_in": "r²SCAN", "starting_structure": "a calculated one from the Open Quantum Materials Database"}, "values": {"plasma_frequency_eV": 3.05, "rms_fermi_velocity_1e5_m_per_s": 2.93, "resistivity_times_mean_free_path_1e-16_ohm_m2": 16.5, "lowest_plasma_frequency_eV": 2.58, "highest_plasma_frequency_eV": 3.26, "resistivity_times_mean_free_path_along_best_axis_1e-16_ohm_m2": 14.4, "resistivity_times_mean_free_path_along_worst_axis_1e-16_ohm_m2": 23.6}, "ground_state": {"method": "r²SCAN", "program": "dft", "energy_above_hull_meV_per_atom": 2, "magnetic_order": "none"}, "notes_on_the_results": {"notes": ["The plasma frequency is 3.26 eV in the ab plane and 2.58 along c, with a root mean square of 3.05. On their own k-mesh, these sums have 0.60 states per eV and atom at the Fermi level.", "The resistivity times λ is 14.4 × 10⁻¹⁶ Ω m² in the ab plane and 23.6 along c, with a harmonic mean of 16.5."]}, "run_times": {"this_property": ["r²SCAN single point with band energies (12 atoms, 256 k-points, bands at 58 k-points): 28 s on 4 vCPUs (AMD EPYC).", "r²SCAN single point with band energies, 6 runs (12 atoms, 256 k-points): from 13 s (bands at 132 k-points) to 27 s (bands at 826 k-points) on 16 vCPUs (AMD EPYC), summing to 2.2 min.", "BoltzTraP2, band interpolation and Boltzmann transport, 4 runs (12 atoms, 9 bands): from 3 s (58 irreducible k-points) to 6 s (826 irreducible k-points) on 4 vCPUs (AMD EPYC), summing to 17 s.", "Together these used 38 vCPU-minutes."]}}